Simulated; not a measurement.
{"formula": "C8H8N2O2S4Zn", "space_group": "P-1", "property": "Bader charges", "method": {"name": "r²SCAN+rVV10, with Bader's analysis of the density", "program": "our DFT code", "known_error": "In our tests on over 100 crystals, our DFT code's and VASP's mean charges of an element differed by 0.01 e in the median, and by about 0.3 e at most, in perchlorates, where our DFT code's match a calculation with all the electrons."}, "notes": ["Sites are numbered by element in the order of the structure's list, and are given only where an element's atoms differ by 0.05 e or more.", "A Bader charge is not an oxidation state: in a salt it's usually smaller, and in an alloy it also counts how the atoms share the space.", "Our own script averages the atoms' charges, and gives any maximum of the density on a bond between two like atoms of a non-metal or metalloid to those atoms.", "The remaining notes are on the crystal's structure and ground state.", "In a crystal of molecules, the gap in r²SCAN+rVV10 was typically 35 to 45% narrower than by G₀W₀ in our tests."], "structure": {"cell": {"a": 7.475, "b": 7.546, "c": 11.647, "alpha": 103.56, "beta": 96.14, "gamma": 107.02}, "sites": [["N", "2i", 0.1174, 0.2689, 0.0161], ["N", "2i", 0.238, 0.465, 0.4829], ["H", "2i", 0.0096, 0.9785, 0.7386], ["H", "2i", 0.0565, 0.1551, 0.5706], ["H", "2i", 0.2435, 0.1101, 0.5005], ["H", "2i", 0.2751, 0.1776, 0.6598], ["H", "2i", 0.383, 0.0902, 0.8341], ["H", "2i", 0.4282, 0.149, 0.9937], ["H", "2i", 0.4626, 0.5548, 0.7619], ["H", "2i", 0.4581, 0.335, 0.9233], ["Zn", "2i", 0.1185, 0.4637, 0.2492], ["C", "2i", 0.0147, 0.0705, 0.826], ["C", "2i", 0.0689, 0.7506, 0.9932], ["C", "2i", 0.1685, 0.1709, 0.9149], ["C", "2i", 0.2112, 0.1999, 0.5782], ["C", "2i", 0.2863, 0.4058, 0.5829], ["C", "2i", 0.3128, 0.6554, 0.4949], ["C", "2i", 0.3706, 0.187, 0.9161], ["C", "2i", 0.4011, 0.5571, 0.6743], ["O", "2i", 0.129, 0.339, 0.382], ["O", "2i", 0.2455, 0.3736, 0.1153], ["S", "2i", 0.1661, 0.648, 0.8808], ["S", "2i", 0.1905, 0.8988, 0.132], ["S", "2i", 0.2827, 0.7577, 0.3816], ["S", "2i", 0.4467, 0.7708, 0.6364]], "relaxed_in": "r²SCAN+rVV10", "starting_structure": "a measured one from the Crystallography Open Database"}, "values": {"mean_charges_e": {"N": -0.71, "H": 0.08, "Zn": 1.11, "C": 0.06, "O": -0.69, "S": 0.14}, "charges_of_unlike_sites_e": {"H1": 0.16, "H2": 0.06, "H3": 0.06, "H4": 0.04, "H5": 0.04, "H6": 0.06, "H7": 0.16, "H8": 0.07, "C1": -0.22, "C2": 0.05, "C3": 0.41, "C4": 0.01, "C5": 0.4, "C6": 0.06, "C7": 0.0, "C8": -0.22, "S1": -0.07, "S2": 0.35, "S3": -0.09, "S4": 0.36}, "mean_basin_volumes_Å3": {"N": 9.3, "H": 6.4, "Zn": 13.0, "C": 9.9, "O": 15.8, "S": 26.4}}, "ground_state": {"method": "r²SCAN+rVV10", "program": "our DFT code", "energy_above_hull_meV_per_atom": 345, "magnetic_order": "none"}, "run_times": {"this_property": ["Our DFT code, r²SCAN+rVV10 single point with Bader charges (50 atoms, 75 k-points): 38 s on 16 vCPUs (AMD EPYC)."]}}